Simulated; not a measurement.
{"property": "hyperfine couplings of a paramagnetic defect, as ESR and ENDOR would see them", "host": "wurtzite GaN", "formula": "GaN", "defect": "Ca on a site of Ga next to Cd on a site of Ga", "symbol": "Ca_Ga–Cd_Ga", "charge": 1, "spin_S": "3/2", "method": "Every coupling is calculated by DFT, and not measured, in the plane-wave PAW program VASP 6.6.1 (a patched build), with the tensors as in Szász, Hornos, Marsman and Gali (Phys. Rev. B 88, 075202). Each is under its method's name: the screened hybrid HSE06; DD-PBE0, an unscreened hybrid with a share of 1/ε∞ = 0.184 of exact exchange (with ε∞ from r²SCAN in our DFT code); the meta-GGA r²SCAN; or the GGA PBEsol. With less exact exchange a trapped carrier tends to spread further. The cell has 156 sites, on r²SCAN's lattice from our DFT code, with the Γ point alone, a cutoff of 405 eV and the PAW files Ca_sv_GW, Cd_GW, Ga_d_GW and N. The starting structure and the spin came from an earlier search over sites, shapes and spins, in r²SCAN and HSE06 in our DFT code. HSE06 relaxed it at that spin, aiming at forces under 0.05 eV/Å. Each method was then made self-consistent at that one structure and spin, from HSE06's orbitals. To show the one k-point's error, which is probably smaller in the hybrids, PBEsol was also run on a 2×2×2 Monkhorst–Pack mesh. The contact term includes VASP's perturbative term for the core's polarisation at N, which VASP finds with a GGA's potential in every method. It leaves out the frozen core's polarisation at Ca, Cd and Ga. No zero-field splitting is given, since this method can't give one for spins on heavier atoms or on separate anions. The calculation is scalar-relativistic, with no spin–orbit coupling, and so has no g shift and no orbital term. It has no vibrations either. Nuclear spins, moments and abundances are from EasySpin's table, after Stone (IAEA INDC(NDS)-0658 and 0650).", "lab_check": "For nuclei other than transition-metal guests' own, the method passed its check against 73 measured couplings of 45 centres: HSE06's median error in a coupling's size was 7%, with 65 within 30%. DD-PBE0's was 7%, r²SCAN's 10% and PBEsol's 19%. HSE06's median error in 16 measured quadrupole couplings' sizes was 8%, and 58 of 71 centres had the point group of their source's model. Signs weren't checked, and many of the measured values were read from abstracts or from others' tables. Another 8 measured centres have no finished calculation.", "known_error": "In tests in HSE06 on a few centres, the largest coupling of the atom with the most spin changed by up to 7% in a cell twice as large (5 centres, in SiC, AlN, Si₃N₄ and HfO₂), by up to 3% with a higher cutoff and finer grids (9 centres), and by under 1% when relaxed further (10). In the first two of those tests, weaker couplings changed by up to 11% and 6%. All of those were at the Γ point. For five more centres in smaller cells of InGaZnO₄, In₂O₃ and ZnO, three of them at a mean-value point, the higher cutoff and finer grids changed none by over 4%. In narrower gaps the spin reaches further, and the errors are larger: for Se⁺ in Si, in PBEsol, 512 sites on a mesh changed the nearest Si's coupling by about 20%, and a weaker one by over a factor of two. Each PAW file was tested on a few small radicals or free ions, against all-electron X2C in PySCF in the same functional, with the coupling's operator by our own code. Each isotope below has VASP's error in a for the worst test with s-like spin, and for the worst with pure p or d spin, whose a comes from polarisation alone, where there was such a test. Those errors are percentages of the all-electron HSE06 value, and a positive one lies on the side away from zero. With p or d spin, much of r²SCAN's and PBEsol's difference from HSE06 in a is this error in the core's treatment, so b and the atoms' spins compare the functionals more fairly. The field gradients weren't tested in that way. Quadrupole couplings of B, Zn, Ga, Ge and In may be somewhat off. Searching 61 defects again, with three times the random moves, found a lower state at 7 of their 183 stable charges (4%).", "definitions": "Couplings are for H = S·A·I, with the state's whole spin S, and include the sign of the isotope's magnetic moment. The isotropic part a is the contact term. The axial part b is half of the dipolar principal value of largest size, so an axial tensor has a + 2b along its axis and a − b across it. At g = 2, 28.0 MHz splits a line by 1 mT. Vzz is the electric field gradient's principal value of largest size, and η is |Vxx − Vyy|/|Vzz|. In the methods other than HSE06, b and Vzz are from the principal values whose axes lie nearest to HSE06's. An atom's spin is the net spin, in electrons, of all the space that is nearer to it than to any other atom, so a vacancy's is shared among its neighbours. The parts by angular momentum are those within its PAW sphere, which misses much of a diffuse orbital and can take in some of a neighbour's. Places are in Å from the defect's middle. They and the axes are in the Cartesian frame of the primitive cell below. A small v is a vacancy.", "notes": ["The search's lowest state has opposed spins, whose couplings one determinant can't give, so the state with those spins parallel is given by our choice.", "Another state, with Sz = 1/2, was relaxed too, and in HSE06 lies 0.00 eV above this one, which is too close to tell which is the ground state. That one has opposed spins, and so is a mixture of spin states, whose own energies usually lie further apart.", "In PBEsol on the mesh a level is partly filled, or a filled one lies above an empty one, so there the state isn't a gapped ground state at this spin."], "structure_in_HSE06": {"in_words": "One Ca lies on a 4-fold site of Ga, with 4 N at 2.19 to 2.26 Å. One Cd lies on a 4-fold site of Ga, with 4 N at 2.12 to 2.17 Å. Those two atoms are 3.14 Å apart.", "atoms_as_element_x_y_z_spin": ["Ca -0.78 0.50 1.27 0.07", "Cd 0.78 -0.50 -1.27 0.06", "N -0.98 0.54 -1.83 0.04", "N 1.10 -0.67 0.86 0.70", "N 0.84 -2.57 -1.89 0.35", "N 2.61 0.50 -1.89 0.36", "N -2.57 -0.62 0.69 0.02", "N -0.77 0.41 3.50 0.02", "N -0.78 2.67 0.64 0.75"]}, "spin_on_all_atoms_by_element": {"HSE06": {"Ca": 0.07, "Cd": 0.06, "Ga": -0.08, "N": 2.95}, "DD-PBE0": {"Ca": 0.07, "Cd": 0.06, "Ga": -0.06, "N": 2.93}, "r²SCAN": {"Ca": 0.06, "Cd": 0.06, "Ga": -0.08, "N": 2.96}, "PBEsol": {"Ca": 0.05, "Cd": 0.07, "Ga": 0.01, "N": 2.87}, "PBEsol on the mesh": {"Ca": 0.06, "Cd": 0.07, "Ga": 0.03, "N": 2.84}}, "isotopes": {"¹¹¹Cd": {"I": "1/2", "γ/2π_MHz/T": -9.069, "natural_abundance_percent": 12.8, "tests_on_radicals": {"with s-like spin": {"all_electron_a_in_HSE06_MHz": -3658, "VASP's_error_percent": {"HSE06": -2, "r²SCAN": -4, "PBEsol": 2}}, "VASP's_error_in_b_in_HSE06_percent": 3}}, "⁴³Ca": {"I": "7/2", "γ/2π_MHz/T": -2.869, "Q_barn": -0.0408, "natural_abundance_percent": 0.135, "tests_on_radicals": {"with s-like spin": {"all_electron_a_in_HSE06_MHz": -299, "VASP's_error_percent": {"HSE06": 2, "r²SCAN": 3, "PBEsol": 3}}, "VASP's_error_in_b_in_HSE06_percent": -3}}, "⁶⁹Ga": {"I": "3/2", "γ/2π_MHz/T": 10.248, "Q_barn": 0.171, "natural_abundance_percent": 60.108, "tests_on_radicals": {"with s-like spin": {"all_electron_a_in_HSE06_MHz": 1783, "VASP's_error_percent": {"HSE06": -1, "r²SCAN": -3, "PBEsol": 0}}, "with pure p spin": {"all_electron_a_in_HSE06_MHz": -310, "VASP's_error_percent": {"HSE06": 22, "r²SCAN": 31, "PBEsol": 5}}, "VASP's_error_in_b_in_HSE06_percent": -2}}, "¹⁴N": {"I": "1", "γ/2π_MHz/T": 3.078, "Q_barn": 0.02044, "natural_abundance_percent": 99.632, "tests_on_radicals": {"with s-like spin": {"all_electron_a_in_HSE06_MHz": 127, "VASP's_error_percent": {"HSE06": 2, "r²SCAN": 13, "PBEsol": 5}}, "with pure p spin": {"all_electron_a_in_HSE06_MHz": 26.2, "VASP's_error_percent": {"HSE06": 6, "r²SCAN": 67, "PBEsol": 22}}, "VASP's_error_in_b_in_HSE06_percent": 3}}}, "about_the_shells": "No symmetry was imposed on the runs. The approximate point group has those of the crystal's operations that keep the nearby atoms within 0.07 Å (0.2 Å in a flexible network, if its bonds match), and the main spins and their couplings within 15%, in HSE06 or on a mesh if one was run. Spins and tensors are averaged over it, since the supercell and its k-point often have less symmetry than the defect. Where they split like nuclei by more than that, the group found is too low. A shell is the nuclei of one element that lie about as far from the defect's middle and whose principal values match within about 5% of the largest, by symmetry or by chance. Its values are their mean, and its place, neighbours and axis are those of one of them. Only the defect's own atoms, those with the most spin and the most strongly coupled are given, and none that lies nearly as close to the defect's image in the next cell. The values are for one frozen structure, whose spin can be gathered on fewer atoms than ESR finds. A real centre that hops or tunnels between like distortions shows their average, and one on another of the host's sites may differ.", "approximate_point_group": "C1", "shells": [{"nucleus": "¹¹¹Cd", "count": 1, "role": "the defect's own", "place_Å": "0.78 -0.50 -1.27", "from_the_nearest_atom_with_the_most_spin_Å": 4.01, "neighbours": "4 N at 2.12 to 2.17 Å", "spin_on_each_atom": {"HSE06": 0.061, "DD-PBE0": 0.063, "r²SCAN": 0.06, "PBEsol": 0.068, "PBEsol on the mesh": 0.073}, "spin_in_its_sphere_in_HSE06": {"s": -0.03, "p": 0.036, "d": 0.069, "f": 0.006}, "isotropic_a_MHz": {"HSE06": 263, "DD-PBE0": 219, "r²SCAN": 160, "PBEsol": 92.2, "PBEsol on the mesh": 100}, "axial_b_MHz": {"HSE06": -10.4, "DD-PBE0": -8.25, "r²SCAN": -4.18, "PBEsol": 0.69, "PBEsol on the mesh": -2.97}, "principal_values_in_HSE06_MHz": [284, 264, 243]}, {"nucleus": "⁴³Ca", "count": 1, "role": "the defect's own", "place_Å": "-0.78 0.50 1.27", "from_the_nearest_atom_with_the_most_spin_Å": 2.26, "neighbours": "4 N at 2.19 to 2.26 Å", "spin_on_each_atom": {"HSE06": 0.069, "DD-PBE0": 0.067, "r²SCAN": 0.06, "PBEsol": 0.05, "PBEsol on the mesh": 0.057}, "spin_in_its_sphere_in_HSE06": {"s": 0.009, "p": 0.016, "d": 0.046}, "isotropic_a_MHz": {"HSE06": -8.48, "DD-PBE0": -5.18, "r²SCAN": -2.32, "PBEsol": 2.27, "PBEsol on the mesh": 2.17}, "axial_b_MHz": {"HSE06": -1.99, "DD-PBE0": -1.94, "r²SCAN": -1.81, "PBEsol": -1.4, "PBEsol on the mesh": -1.49}, "principal_values_in_HSE06_MHz": [-12.5, -7.83, -5.15], "axis_of_b_in_HSE06": "-0.20 0.95 -0.23", "quadrupole_coupling_eQVzz/h_MHz": {"HSE06": -2.91, "DD-PBE0": -2.7, "r²SCAN": -2.13, "PBEsol": -1.58, "PBEsol on the mesh": -1.5}, "η_in_HSE06": 0.87}, {"nucleus": "⁶⁹Ga", "count": 1, "place_Å": "0.91 3.26 1.45", "from_the_nearest_atom_with_the_most_spin_Å": 1.96, "neighbours": "4 N at 1.92 to 1.96 Å", "spin_on_each_atom": {"HSE06": -0.008, "DD-PBE0": -0.007, "r²SCAN": -0.008, "PBEsol": -0.001, "PBEsol on the mesh": -0.002}, "spin_in_its_sphere_in_HSE06": {"s": -0.006, "p": -0.011, "d": 0.008}, "isotropic_a_MHz": {"HSE06": -34.2, "DD-PBE0": -32.4, "r²SCAN": -31.5, "PBEsol": -19.7, "PBEsol on the mesh": -19.4}, "axial_b_MHz": {"HSE06": 0.58, "DD-PBE0": 0.73, "r²SCAN": 0.83, "PBEsol": 0.74, "PBEsol on the mesh": 0.73}, "principal_values_in_HSE06_MHz": [-35.1, -34.4, -33.0], "axis_of_b_in_HSE06": "0.37 0.92 -0.14", "quadrupole_coupling_eQVzz/h_MHz": {"HSE06": 21.9, "DD-PBE0": 20.8, "r²SCAN": 18.0, "PBEsol": 13.5, "PBEsol on the mesh": 14.6}, "η_in_HSE06": 0.39}, {"nucleus": "⁶⁹Ga", "count": 1, "place_Å": "2.54 0.42 1.47", "from_the_nearest_atom_with_the_most_spin_Å": 4.09, "neighbours": "4 N at 1.91 to 1.95 Å", "spin_on_each_atom": {"HSE06": -0.005, "DD-PBE0": -0.004, "r²SCAN": -0.005, "PBEsol": 0.002, "PBEsol on the mesh": 0.002}, "spin_in_its_sphere_in_HSE06": {"s": -0.006, "p": -0.01, "d": 0.01}, "isotropic_a_MHz": {"HSE06": -33.1, "DD-PBE0": -31.9, "r²SCAN": -34.1, "PBEsol": -27.1, "PBEsol on the mesh": -24.8}, "axial_b_MHz": {"HSE06": 0.42, "DD-PBE0": 0.52, "r²SCAN": 0.55, "PBEsol": 0.78, "PBEsol on the mesh": 0.82}, "principal_values_in_HSE06_MHz": [-33.9, -33.1, -32.2], "quadrupole_coupling_eQVzz/h_MHz": {"HSE06": -10.1, "DD-PBE0": -9.55, "r²SCAN": -8.45, "PBEsol": -7.3, "PBEsol on the mesh": -7.63}, "η_in_HSE06": 0.73}, {"nucleus": "⁶⁹Ga", "count": 1, "place_Å": "-2.46 3.26 1.44", "from_the_nearest_atom_with_the_most_spin_Å": 1.96, "neighbours": "4 N at 1.92 to 1.96 Å", "spin_on_each_atom": {"HSE06": -0.008, "DD-PBE0": -0.007, "r²SCAN": -0.007, "PBEsol": -0.001, "PBEsol on the mesh": -0.002}, "spin_in_its_sphere_in_HSE06": {"s": -0.006, "p": -0.011, "d": 0.008}, "isotropic_a_MHz": {"HSE06": -32.7, "DD-PBE0": -31.2, "r²SCAN": -30.5, "PBEsol": -17.4, "PBEsol on the mesh": -19.2}, "axial_b_MHz": {"HSE06": 0.56, "DD-PBE0": 0.71, "r²SCAN": 0.77, "PBEsol": 0.59, "PBEsol on the mesh": 0.77}, "principal_values_in_HSE06_MHz": [-33.6, -32.9, -31.5], "axis_of_b_in_HSE06": "-0.41 0.90 -0.17", "quadrupole_coupling_eQVzz/h_MHz": {"HSE06": 22.2, "DD-PBE0": 21.0, "r²SCAN": 17.8, "PBEsol": 12.6, "PBEsol on the mesh": 14.1}, "η_in_HSE06": 0.25}, {"nucleus": "¹⁴N", "count": 1, "role": "the one with the most spin in HSE06", "place_Å": "-0.78 2.67 0.64", "neighbours": "3 Ga at 1.96 to 1.98 Å and 1 Ca at 2.26 Å", "spin_on_each_atom": {"HSE06": 0.753, "DD-PBE0": 0.705, "r²SCAN": 0.605, "PBEsol": 0.355, "PBEsol on the mesh": 0.42}, "spin_in_its_sphere_in_HSE06": {"s": 0.02, "p": 0.498}, "isotropic_a_MHz": {"HSE06": 9.25, "DD-PBE0": 8.16, "r²SCAN": 13.5, "PBEsol": 3.69, "PBEsol on the mesh": 4.35}, "core's_part_of_a_in_HSE06_MHz": -12.0, "axial_b_MHz": {"HSE06": 11.8, "DD-PBE0": 11.2, "r²SCAN": 9.64, "PBEsol": 5.14, "PBEsol on the mesh": 6.33}, "principal_values_in_HSE06_MHz": [32.9, -2.6, -2.54], "axis_of_b_in_HSE06": "0.01 0.96 -0.28", "quadrupole_coupling_eQVzz/h_MHz": {"HSE06": 3.93, "DD-PBE0": 3.5, "r²SCAN": 2.43, "PBEsol": -0.35, "PBEsol on the mesh": 0.64}, "η_in_HSE06": 0.05}, {"nucleus": "⁶⁹Ga", "count": 1, "place_Å": "0.85 -2.46 1.47", "from_the_nearest_atom_with_the_most_spin_Å": 5.45, "neighbours": "4 N at 1.91 to 1.94 Å", "spin_on_each_atom": {"HSE06": -0.006, "DD-PBE0": -0.005, "r²SCAN": -0.006, "PBEsol": 0.0, "PBEsol on the mesh": 0.0}, "spin_in_its_sphere_in_HSE06": {"s": -0.005, "p": -0.011, "d": 0.009}, "isotropic_a_MHz": {"HSE06": -31.7, "DD-PBE0": -30.5, "r²SCAN": -32.4, "PBEsol": -26.8, "PBEsol on the mesh": -25.0}, "axial_b_MHz": {"HSE06": -0.39, "DD-PBE0": -0.41, "r²SCAN": -0.43, "PBEsol": -0.36, "PBEsol on the mesh": -0.51}, "principal_values_in_HSE06_MHz": [-32.5, -31.6, -31.0], "axis_of_b_in_HSE06": "0.85 0.51 0.12", "quadrupole_coupling_eQVzz/h_MHz": {"HSE06": 10.7, "DD-PBE0": 10.0, "r²SCAN": 8.66, "PBEsol": 7.57, "PBEsol on the mesh": 8.01}, "η_in_HSE06": 0.46}, {"nucleus": "¹⁴N", "count": 1, "place_Å": "1.10 -0.67 0.86", "from_the_nearest_atom_with_the_most_spin_Å": 3.83, "neighbours": "2 Ga at 1.91 Å, 1 Cd at 2.16 Å and 1 Ca at 2.25 Å", "spin_on_each_atom": {"HSE06": 0.704, "DD-PBE0": 0.666, "r²SCAN": 0.624, "PBEsol": 0.503, "PBEsol on the mesh": 0.511}, "spin_in_its_sphere_in_HSE06": {"s": 0.017, "p": 0.467}, "isotropic_a_MHz": {"HSE06": 6.99, "DD-PBE0": 6.22, "r²SCAN": 13.0, "PBEsol": 4.46, "PBEsol on the mesh": 4.42}, "core's_part_of_a_in_HSE06_MHz": -11.3, "axial_b_MHz": {"HSE06": 10.6, "DD-PBE0": 9.96, "r²SCAN": 9.18, "PBEsol": 5.9, "PBEsol on the mesh": 6.57}, "principal_values_in_HSE06_MHz": [28.2, -4.14, -3.07], "axis_of_b_in_HSE06": "-0.61 0.36 0.71", "quadrupole_coupling_eQVzz/h_MHz": {"HSE06": 4.29, "DD-PBE0": 3.93, "r²SCAN": 3.41, "PBEsol": 1.9, "PBEsol on the mesh": 2.06}, "η_in_HSE06": 0.5}], "agreement_between_methods": {"about": "Each is against HSE06. The overlap is 1 − Σ|s − s′|/Σ(|s| + |s′|) over all atoms, and is 1 where their spins are the same. The counts and the mean are over the shells above that have a principal value of 5 MHz or more in HSE06, and the mean is of the changes' sizes, in the principal value whose axis lies nearest to that of HSE06's largest.", "DD-PBE0": {"overlap_of_the_atoms'_spins": 0.95, "shells_with_the_same_sign_of_a": "8 of 8", "same_strongest_shell": true, "mean_change_in_the_largest_principal_value_percent": 9}, "r²SCAN": {"overlap_of_the_atoms'_spins": 0.84, "shells_with_the_same_sign_of_a": "8 of 8", "same_strongest_shell": true, "mean_change_in_the_largest_principal_value_percent": 15}, "PBEsol": {"overlap_of_the_atoms'_spins": 0.67, "shells_with_the_same_sign_of_a": "7 of 8", "same_strongest_shell": true, "mean_change_in_the_largest_principal_value_percent": 47}}, "host_crystal": {"space_group": "P6_3mc", "primitive_cell_Å": ["3.1839 0.0000 0.0000", "-1.5920 2.7574 0.0000", "0.0000 0.0000 5.1846"], "supercell_matrix": [[3, -1, 1], [-2, -3, 2], [1, -2, -2]], "nearest_image_Å": 12.6}, "run_times": ["a rough start in PBEsol or PBEsol+U, an HSE06 relaxation, and the couplings in HSE06 and then in the three other methods, and in PBEsol on a mesh, in VASP (156 atoms): 13,617 s on 32 vCPUs (AMD EPYC).", "a rough start in PBEsol or PBEsol+U and an HSE06 relaxation of the other state, in VASP (156 atoms): 6,669 s on 32 vCPUs (Intel Xeon)."]}